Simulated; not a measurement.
{"formula": "SrCuH3", "space_group": "Cmc2_1", "property": "spin–orbit splittings at the band edges", "method": {"name": "r²SCAN with spin–orbit coupling", "program": "dft", "known_error": "In our tests on 11 semiconductors with no atom heavier than tellurium, r²SCAN's split-off energies were typically 5% under the measured ones (in Carrier and Wei, arXiv:cond-mat/0403409), while its gaps are usually too narrow, and its spin splittings have had only one test against measurement (Sakano et al., arXiv:1205.3005)."}, "notes": ["The bands, and so the gap, were made self-consistent with spin–orbit coupling, with no atom moved.", "Coordinates of k are in the reciprocal axes of the conventional cell.", "The remaining notes are on the crystal's structure and ground state.", "The gap in r²SCAN is typically 20 to 30% too narrow, by our tests."], "structure": {"cell": {"a": 4.941, "b": 11.01, "c": 4.537}, "sites": [["Sr", "4a", 0, 0.1446, 0], ["Cu", "4a", 0, 0.4318, 0.0426], ["H", "4a", 0, 0.4315, 0.4093], ["H", "8b", 0.2415, 0.1548, 0.4892]], "relaxed_in": "r²SCAN", "starting_structure": "a calculated one from the Alexandria database"}, "values": {"r²SCAN_gap_without_the_coupling_eV": 1.41, "r²SCAN_gap_with_the_coupling_eV": 1.41, "valence_top_at": "zone-boundary point k = (0, 1, 0)", "conduction_bottom_at": "zone-boundary point k = (0, 1, 0)", "valence_spin_splitting_meV": 0, "valence_spin_splitting_coefficient_α_eV_Å": "under 0.05", "conduction_spin_splitting_meV": 0, "conduction_spin_splitting_coefficient_α_eV_Å": "under 0.05"}, "ground_state": {"method": "r²SCAN", "program": "dft", "energy_above_hull_meV_per_atom": 10, "magnetic_order": "none"}, "notes_on_the_results": {"notes": ["Without the coupling, neither edge is a threefold level that lies clear of the other bands, so no split-off energy is given.", "Spins at the valence edge: the band's two branches lie within 1 meV of each other. Near the zone-boundary point k = (0, 1, 0) they have no splitting that is linear in k, or one with a coefficient under 0.05 eV Å. The fit gives about 0.008, which is too small to be resolved here.", "Spins at the conduction edge: the band's two branches lie within 1 meV of each other. Near the zone-boundary point k = (0, 1, 0) they have no splitting that is linear in k, or one with a coefficient under 0.05 eV Å. The fit gives about 0.016, which is too small to be resolved here."]}, "run_times": {"this_property": ["r²SCAN+SOC single point with band energies (10 atoms, 80 k-points, with a search for the band edges over many further k-points): 14 s on 16 vCPUs (AMD EPYC)."]}}